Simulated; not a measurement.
{"formula": "MgCd2ZnSe4", "space_group": "I-4", "property": "point defect", "of": {"defect": "Al on Zn's site"}, "method": {"name": "r²SCAN+rVV10 supercell at one k-point, searched from several starting structures in PBEsol, corrected for its size, and set against HSE06's band edges", "program": "VASP 6.6.1, with our DFT code for the band edges and the permittivity, and pydefect 0.10.1 for the correction", "known_error": "Twenty donors' levels were 0.15 eV from measured ones on average, but the seven deeper than 0.1 eV were 0.4 off and the worst 1.4; formation energies were 0.5 eV off for Schottky and Frenkel pairs, nearly all in halides, and a like calculation of neutral oxygen vacancies was 0.8 eV off."}, "notes": ["Charges from +1 to −1 were calculated, in a supercell of 48 atoms whose images lie 11.1 Å apart. There, at one mean-value k-point, away from Γ, VASP relaxed eight defect structures with PBEsol, and then, with r²SCAN+rVV10, the best at each charge that the defect held. A relaxation stops, often at its first step in the second functional, once it is predicted to gain under 4 meV more in the first or 8 meV in the second, and that gain is counted. One that runs out of steps may have up to 50 meV left. The size correction (after Kumagai and Oba) uses a static permittivity of 8.8.", "Only the nearest neighbours are listed, so longer bonds may be left out.", "The remaining notes are on the crystal's structure and ground state.", "The gap in r²SCAN+rVV10 is typically 20 to 30% too narrow, by our tests."], "caution": "Some of these results are doubtful; see the notes after them.", "values": {"host_band_gap_eV": 2.23, "stable_charges": [1, 0], "transition_levels": [{"charges": "+1/0", "above_valence_band_eV": 2.2, "below_conduction_band_eV": 0.03, "kind": "shallow donor"}], "formation_energy_with_fermi_level_at_valence_band_top_eV": {"+1": -1.68, "0": 0.53}, "formation_energy_with_fermi_level_in_mid_gap_eV": -0.56, "growth_for_these_energies": {"favours_the_defect": "most", "chemical_potentials_from_elements_at_0_K_eV": {"Al": -0.44, "Zn": -0.2}, "in_equilibrium_with": ["the phases into which the crystal would decompose, in its place", "elemental Cd", "solid CdSe from the Materials Project", "solid MgSe from the Materials Project", "solid CdAl₂Se₄ from the Materials Project"]}}, "structure": {"cell": {"a": 5.946, "c": 11.843}, "sites": [["Mg", "2a", 0, 0, 0], ["Cd", "2b", 0, 0, 0.5], ["Cd", "2c", 0, 0.5, 0.25], ["Zn", "2d", 0, 0.5, 0.75], ["Se", "8g", 0.2299, 0.2579, 0.8716]], "relaxed_in": "r²SCAN+rVV10", "starting_structure": "a calculated one from the Open Quantum Materials Database"}, "ground_state": {"method": "r²SCAN+rVV10", "program": "our DFT code", "energy_above_hull_meV_per_atom": 12, "magnetic_order": "none"}, "notes_on_the_results": {"notes": ["Aligned by the mean electrostatic potential, HSE06's valence-band top lies 0.30 eV below r²SCAN+rVV10's, and its conduction-band bottom 0.21 eV above r²SCAN+rVV10's, whose gap is 1.72 eV with the supercell's settings. Unless it is said below, a deep level stays put while those edges move, so its depth changes by that edge's shift.", "The level (+1/0) is shallow: no deeper state of its electron was found by a search that began in PBEsol, and a hydrogen-like model with a calculated band mass of 0.15 free-electron masses binds it by roughly 0.027 eV.", "At a charge of +1, it has 4 Se at 2.40 Å, where Zn had 4 Se at 2.45 Å.", "These energies put the crystal 12 meV per atom above its competing phases of other formulas, which is within the functional's error, so it is taken as level with them, which narrows the chemical potentials' range or fixes them.", "At a charge of −1 the extra electrons spread widely from each of the search's usual starting structures that settled in PBEsol, whose conduction band lies too low. So three distorted starting structures were relaxed again at a k-point where that band lies 0.73 eV higher. The lowest structure that kept those electrons localised was relaxed in r²SCAN+rVV10 at the usual k-point, and kept them there too.", "With the Fermi level at the valence-band top, the formation energy is 4.31 eV at a charge of −1. By these runs that charge is never stable, and in a larger cell the defect may not keep it.", "With the Fermi level less than 1.68 eV above the valence-band top its energy is below zero, so it would form until it had pushed the Fermi level back."]}, "run_times": {"this_property": ["Our DFT code, r²SCAN single point, 2 runs (8 atoms): 6 s (4×4×4 k-mesh) and 14 s (200 k-points) on 4 vCPUs.", "Our DFT code, r²SCAN single point with band energies, 3 runs (8 atoms): from 11 s (4×4×4 k-mesh, bands at 62 k-points) to 14 s (5×5×5 k-mesh, bands at 4 k-points) on 4 vCPUs, summing to 39 s.", "Our DFT code, HSE06 single point (8 atoms, 4×4×4 k-mesh): 39 s on 16 vCPUs (AMD EPYC).", "Our DFT code, r²SCAN DFPT Γ-point phonons, permittivity and Born charges with their ground state (8 atoms, 75 k-points, further k-points of its own for the field's response): 43 s on 16 vCPUs (AMD EPYC).", "pydefect, finite-size charge corrections, 8 runs: 2 s each on 4 vCPUs (AMD EPYC), summing to 16 s.", "Its runs, timed or not, include those on the perfect crystal, and any on an element, but not those behind its hull of competing phases."]}}